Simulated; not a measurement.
{"material": "amorphous Pb₄₀Te₆₀ oxide", "nominal_atomic_percent": {"O": 61.54, "Pb": 15.38, "Te": 23.08}, "how_its_cells_were_made": "The learned potential PET-MAD-S 1.6 cooled 6 melts of about 100 atoms (starting temperature 3300 to 3700 K) at 73 to 81 K/ps, with its pressure corrected to DFT's, to 45% of their starting temperature, and then to 300 K in a few ps. VASP, in r²SCAN+rVV10 without spin, then relaxed each glass's atoms and volume at 0 K. Springs kept the hot anions from pairing. So fast a quench leaves more disorder than a real glass has, and the composition may really crystallise or unmix.", "cell": "Number 6 of 6. One cell's values scatter about the glass's.", "atoms_in_the_cell": {"O": 61, "Pb": 15, "Te": 23}, "structure": {"method": "A learned potential's quench, last relaxed in r²SCAN+rVV10 by our DFT code.", "cubic_cell_side_angstrom": 12.081, "positions_angstrom": {"O": [[5.4, 4.53, 10.28], [2.72, 11.48, 2.03], [0.18, 8.14, 8.95], [6.93, 9.5, 8.35], [3.69, 4.5, 0.69], [6.95, 8.02, 1.07], [5.09, 8.56, 3.71], [0.06, 0.82, 3.55], [0.87, 0.6, 10.76], [10.06, 6.44, 8.07], [9.31, 4.01, 6.68], [11.45, 10.69, 8.59], [9.88, 0.67, 7.27], [1.05, 4.27, 0.1], [7.59, 9.93, 11.36], [8.04, 3.52, 11.24], [7.39, 6.25, 7.36], [5.37, 5.62, 5.6], [2.57, 9.57, 9.64], [9.23, 9.22, 5.42], [7.83, 4.37, 4.29], [3.49, 4.38, 7.65], [0.82, 7.37, 11.57], [11.96, 3.09, 9.66], [7.45, 10.03, 3.33], [0.07, 8.18, 2.27], [5.68, 1.95, 11.13], [6.21, 1.78, 4.5], [4.11, 2.67, 5.66], [2.7, 2.79, 10.09], [9.77, 2.02, 4.17], [0.85, 4.94, 6.66], [1.51, 5.91, 2.06], [0.12, 8.42, 5.19], [3.06, 9.9, 5.29], [6.93, 2.27, 1.94], [10.44, 8.67, 10.88], [10.36, 5.04, 10.56], [3.01, 0.25, 8.99], [2.16, 1.92, 0.98], [8.11, 7.28, 9.84], [8.48, 5.75, 1.46], [0.09, 11.35, 5.8], [6.33, 3.71, 7.5], [2.64, 4.74, 4.89], [6.98, 10.85, 5.92], [2.77, 7.31, 4.01], [11.73, 3.13, 2.37], [2.23, 7.25, 6.5], [2.31, 0.68, 5.13], [5.12, 10.79, 9.95], [8.95, 11.3, 9.52], [3.73, 1.85, 3.2], [5.37, 11.97, 3.03], [10.6, 4.67, 4.2], [10.98, 10.31, 3.38], [6.58, 0.46, 8.05], [10.49, 2.58, 0.01], [8.05, 7.39, 3.65], [7.06, 11.71, 1.15], [9.6, 11.52, 0.16]], "Pb": [[5.54, 9.84, 1.87], [12.0, 0.99, 0.88], [11.56, 5.9, 0.74], [9.05, 3.52, 1.98], [9.44, 8.95, 8.54], [0.05, 5.76, 8.84], [7.94, 2.14, 6.41], [3.01, 4.97, 10.64], [6.14, 8.54, 10.29], [9.28, 9.21, 0.77], [9.91, 11.58, 5.07], [4.94, 2.15, 8.92], [2.2, 7.98, 1.76], [5.44, 4.02, 3.96], [1.22, 9.61, 7.2]], "Te": [[10.08, 3.19, 10.4], [8.51, 5.72, 8.87], [10.97, 8.48, 3.76], [5.52, 5.39, 7.42], [2.1, 4.09, 1.66], [2.36, 3.57, 6.4], [6.22, 3.61, 11.75], [7.05, 6.59, 2.27], [7.41, 9.03, 4.92], [10.49, 0.16, 8.94], [3.31, 11.1, 10.39], [0.23, 8.93, 10.65], [4.35, 0.93, 4.83], [11.49, 2.74, 4.19], [9.14, 5.27, 5.31], [1.34, 6.3, 5.15], [7.13, 0.66, 2.88], [3.95, 8.27, 5.22], [3.66, 0.88, 1.48], [1.16, 11.51, 4.26], [5.92, 10.88, 7.55], [7.95, 11.8, 11.41], [1.34, 1.73, 9.36]]}}, "density": {"method": "The volume that VASP's r²SCAN+rVV10 gave after the learned potential's quench.", "known_error": "It was 4% from the measured density (root mean square) in 45 oxide glasses and dense films.", "g_per_cm3": 6.61}, "thermal_conductivity": {"method": "Calculated by the harmonic theory of Allen and Feldman, in r²SCAN+rVV10 without spin, by our plane-wave PAW DFT code. That relaxed the cell's atoms again at its volume, to 0.003 eV/Å, and found its force constants by perturbation theory, at 500 eV and Γ. They were interpolated to 4×4×4 wavevectors, with the long-ranged forces of the Born charges. A mode's diffusivity sums its couplings to the others by the heat flux, and we gave that sum's delta function a Gaussian's standard deviation of 0.74 meV, which is four spacings of the lower half of the modes. The modes have Bose–Einstein statistics, and the structure is frozen at every temperature. Anharmonicity, the long free paths of sound waves, any electrons' heat and a film's interfaces are left out.", "known_error": "It usually reads low, and it failed its check on films. For about 55 bulk oxide glasses at room temperature, it gave a median 0.8 of the measured value, and 0.65 to 1.1 for eight in ten. About a quarter of those were measured as diffusivities, which we multiplied by our own heat capacities. For 19 oxide and nitride films the median was 0.8 too, but that range was 0.5 to 1.6, and it predicted the changes between one laboratory's films no better than assuming none. In–Zn and In–Ga–Zn oxides read 0.45 to 0.75, and no oxide of Hf or Zr could be checked. Other temperatures are nearly unchecked, and the cold values can be much lower still, as Si₃N₄'s was at 100 K.", "at_300_k_w_per_m_k": 0.402, "along_x_y_and_z_at_300_k_w_per_m_k": [0.445, 0.385, 0.375], "by_temperature_w_per_m_k": {"100 K": 0.254, "150 K": 0.313, "200 K": 0.354, "250 K": 0.382, "300 K": 0.402, "400 K": 0.427, "500 K": 0.441, "600 K": 0.449}}, "dielectric_response": {"method": "Perturbation theory in r²SCAN+rVV10 by our DFT code, on a shifted 2×2×2 mesh, with the ions' part from the harmonic modes at Γ. One soft mode can dominate that part in a cell.", "known_error": "These weren't themselves checked against measurements. In 356 oxide cells both constants were a median 2% above those of a method in VASP, whose static constant erred by about 25% against measured oxides. That one was 1.6 to 1.8 times too high for five of nine films with much La or Zr, and only 0.4 to 0.6 of the four highest measured constants, those of Nb₂O₅, SrTa₂O₆, LaLuO₃ and a bismuth borate.", "electronic_dielectric_constant": 4.58, "static_dielectric_constant": 26.3, "mean_born_charges_e": {"O": -2.22, "Pb": 3.21, "Te": 3.81}}, "run_times": ["r²SCAN+rVV10 relaxation, perturbation theory with a field and Allen–Feldman sums in our DFT code (99 atoms): 825 s on 16 vCPUs (AMD EPYC)."]}